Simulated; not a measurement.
{"formula": "Mg2FePt9", "space_group": "P4/mmm", "property": "magnetocrystalline anisotropy and orbital moments", "method": {"name": "r²SCAN with spin–orbit coupling, in the projected form, by second variation, summed by tetrahedra", "program": "dft", "known_error": "On 20 ferromagnetic metals in our tests, given their measured structures and orders, it had the measured easy direction for 16 and the anisotropy constant within a factor of two for 10, but another order can reverse its sign. r²SCAN has no unique form for spins that can tilt. On 60 random magnets with small cells, in the DFT code but with smearing, older PAW data and coarser k-meshes, the spin–orbit part in its multicollinear form, which we trust less, differed from the projected form's by a median of 21%, and had the other sign for 6. In the projected form, second variation came within 10% of self-consistent runs for 56 of the 58 of those that had both."}, "notes": ["With so heavy an element, second variation can be a third off a self-consistent result.", "The anisotropy is for 0 K, and includes the dipolar energy. We haven't tested the orbital moments against measurements.", "An element's sites are numbered as they come in the structure.", "The remaining notes are on the crystal's structure and ground state.", "r²SCAN puts the magnetic metals Cr, Fe and Co too low in energy beside many of their compounds, so one that has been made can seem unstable, most of all where that element is among its competing phases.", "r²SCAN can give a metal moments that are too large, or that the real one lacks, and can choose the wrong order."], "structure": {"cell": {"a": 3.916, "c": 11.725}, "sites": [["Mg", "2g", 0, 0, 0.3327], ["Fe", "1a", 0, 0, 0], ["Pt", "1c", 0.5, 0.5, 0], ["Pt", "2e", 0, 0.5, 0.5], ["Pt", "2h", 0.5, 0.5, 0.3318], ["Pt", "4i", 0, 0.5, 0.162]], "relaxed_in": "r²SCAN", "starting_structure": "a calculated one from the Alexandria database"}, "values": {"anisotropy_constant_MJ_per_m3": -0.11, "anisotropy_energy_meV_per_magnetic_atom": -0.12, "easy_plane_at_right_angles_to": "c", "direction_is_clear_of_the_k_point_error": false, "orbital_moments_μB": {"spins along c": {"Fe": 0.06, "Pt1": 0.058, "Pt3": 0.011, "Pt4": 0.041}, "spins along [110]": {"Fe": 0.053, "Pt1": 0.039, "Pt3": 0.014, "Pt4": 0.045}}}, "ground_state": {"method": "r²SCAN", "program": "dft", "energy_above_hull_meV_per_atom": 1, "magnetic_order": "antiferromagnetic"}, "notes_on_the_results": {"notes": ["In the calculated order, spins are parallel out to 11.08 Å, and opposed in all of the Fe–Fe pairs at 11.72 Å and in none at 11.75 Å. The real crystal's pattern can be another.", "Spin–orbit coupling is added to the collinear state by second variation. In r²SCAN the spin moments within atomic spheres are Fe ±3.55, Pt1 ±0.27, Pt3 ±0.07, Pt4 ±0.23 μB.", "The spins come out lying in the plane at right angles to c. Along c they cost 0.122 meV per magnetic atom more, so K = −0.108 MJ/m³, to within about 0.128 from the k-points and how they are summed. K is too near its error, so which direction is easier isn't settled.", "In meV per magnetic atom, the energy along [110] less that along c is made of −0.204 from spin–orbit coupling in second variation with smearing, +0.187 from removing the smearing and −0.105 from the dipolar fields between the atoms (without a sample's shape). Half the change in each element's spin–orbit energy is Mg +0.000, Fe +0.070, Pt −0.438. That splits what two elements cause together equally between them, and would add up to the first part if second order were exact. Here the shares add up to −0.369, which is far from it, so they are at best a rough guide to which element causes the anisotropy.", "Orbital moments are means over a site's atoms, projected on orthogonalised (Löwdin) atomic orbitals, in second variation, and positive where parallel to the atom's spin.", "The dipolar part is summed over the spin density of the run without spin–orbit coupling. It leaves out each atom's field on itself, taking an atom to be all the points that lie nearest to it.", "In its projected form, r²SCAN sees the spin density only along the direction that is being tested, so a tilt of the spins away from that direction has no exchange field.", "By the DFT code's own check, second variation's spin–orbit part may be off even in sign, through terms of higher order in the coupling or too coarse a k-mesh.", "The finest k-mesh has 2,646 points. The directions' energies are summed on it by tetrahedra, which have no smearing but converge more slowly with the k-mesh. The density, the spin and orbital moments and the elements' shares have a Gaussian smearing of 0.1 eV. The PAW data and the cutoff, of 627 eV, are the defaults of the DFT code."]}, "run_times": {"this_property": ["r²SCAN single point (24 atoms, 98 k-points, spin-polarised): 82 s on 8 vCPUs (Intel Xeon).", "NumPy and SciPy, dipolar sum over the spin density: 24 s on 8 vCPUs (Intel Xeon).", "r²SCAN single point with force-theorem magnetic anisotropy, continued from the converged state, 3 runs (24 atoms, 98 k-points, spin-polarised): from 6.1 min to 27 min (2,646-point k-mesh for the non-self-consistent bands) on 8 vCPUs (Intel Xeon), summing to 47 min.", "Together these used 6.5 vCPU-hours."]}}